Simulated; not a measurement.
{"formula": "Mn5Ir", "space_group": "Cmmm", "property": "Mössbauer parameters", "of": {"nucleus": "193Ir"}, "method": {"name": "r²SCAN", "program": "dft", "known_error": "These runs use the DFT code's usual PAW data, as the ground state did."}, "notes": ["The hyperfine field rests on the calculated magnetic order, leaves out its orbital and dipolar parts, which can be as large, and isn't given as a value. It has hardly been tested at this nucleus, and may be several times off.", "Spin–orbit coupling is left out, which can move the gradients at and beside Ir. In our tests it moved some heavy elements' by next to nothing, and Bi's in Bi₂Se₃ by over half.", "The gradients are those of the magnetic state, whose order, uneven filling of the orbitals or slight distortion can give a site a gradient or an asymmetry that the structure's symmetry forbids.", "The remaining notes are on the crystal's structure and ground state.", "A non-collinear magnetic order, of which none was calculated, may be lower.", "r²SCAN can give a metal moments that are too large, or that the real one lacks, and can choose the wrong order.", "r²SCAN's large moments on Mn made several metals' volumes over 5% too large in our tests."], "caution": "The crystal's structure or ground state is in some doubt; see the notes after the results.", "structure": {"cell": {"a": 3.823, "b": 11.395, "c": 3.871}, "sites": [["Mn", "2a", 0, 0, 0], ["Mn", "4i", 0, 0.3381, 0], ["Mn", "4j", 0, 0.1643, 0.5], ["Ir", "2c", 0.5, 0, 0.5]], "relaxed_in": "r²SCAN", "starting_structure": "a calculated one from the Alexandria database"}, "values": {"sites": {"Ir": {"isomer_shift_mm_per_s": 0.89, "quadrupole_splitting_mm_per_s": -1.02, "Vzz_1e21_V_per_m2": -6.61, "asymmetry": 0.17, "Vzz_axis": "along a", "contact_hyperfine_field_T": null}}}, "ground_state": {"method": "r²SCAN", "program": "dft", "energy_above_hull_meV_per_atom": 12, "magnetic_order": "ferrimagnetic", "kind_of_order_is_decided_in_this_method": false}, "notes_on_the_results": {"notes": ["The parameters are for atoms at rest. Velocities are for the γ ray of 73 keV. The splitting has the sign of eQVzz, for the ground level's tabulated quadrupole moment Q of +751 mb (Stone, IAEA, INDC(NDS)-0833, 2021).", "At Ir the calculation gives a contact hyperfine field of −101.8 T, counted as positive along the crystal's net spin moment.", "By Löwdin's projections in the DFT code, Ir's d orbitals hold 8.22 electrons, and dxy + dx²−y² − (dxz + dyz)/2 − dz² is +0.03, with z along the axis of Vzz. These counts move charge from anions to cations, so they compare only between sites with like neighbours, and to about 0.03 electron. A positive imbalance makes Vzz more positive, but uneven p orbitals, which aren't counted, often outweigh it.", "The isomer shift is against Ir metal, from the density at the nucleus by a straight line that is fitted to the measured shifts of 7 sites. So few sites make the known error itself unsure, and five of them are complex ions, which we calculated in salts of our own choice.", "The remaining notes are on the crystal's structure and ground state.", "The magnetic order is undecided, since the lowest states are too close to rank with confidence."]}, "run_times": {"this_property": ["r²SCAN single point with electric field gradients (6 atoms, 4,500 k-points, spin-polarised): 98 s on 16 vCPUs (Intel Xeon).", "r²SCAN single point with electric field gradients on a coarser k-mesh as a check (6 atoms, 2,112 k-points, spin-polarised): 3.5 min on 4 vCPUs (Intel Xeon).", "r²SCAN single point (6 atoms, 972 k-points, spin-polarised): 45 s on 4 vCPUs (AMD EPYC).", "Together these used 43 vCPU-minutes."]}}